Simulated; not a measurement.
{"formula": "LiTi2Cl6", "space_group": "C2/m", "property": "effective masses", "method": {"name": "r²SCAN+U+rVV10 without spin–orbit coupling or phonons, as the bare bands' conductivity masses, averaged over each edge's carriers at 300 K", "program": "The DFT code and BoltzTraP2 26.3.1"}, "notes": ["The layers lie in the ab plane.", "A carrier's mass is the harmonic mean over directions.", "The distance to the next band is the least at one k-point, among the states within 0.1 eV of the edge.", "A density-of-states mass is that of one band with both spins which would hold as many carriers.", "The moments are held in their order, which a real crystal may have lost at 300 K. Another order, even of nearly the same energy, can halve or double a heavy mass.", "Values are capped at 50 mₑ. A heavier mass is only rough, and the interpolation's noise can make it far too light.", "These masses can depend strongly on the U, and with the same U two codes differed by a quarter in one of our tests. Real carriers in such a crystal may hop as small polarons, which are left out.", "Coordinates of k are in the reciprocal axes of the conventional cell.", "The remaining notes are on the crystal's structure and ground state.", "In our tests on five chlorides and bromides, the gap in r²SCAN with a U was up to 1.5 eV too narrow.", "r²SCAN+U+rVV10 can choose the wrong magnetic order, or give one to a crystal that really has none.", "A U can give moments to a compound with one d electron that really has none, as it does the metal SrVO₃, and VO₂, whose ions really pair.", "With a U, an order of the d orbitals can distort a crystal far more than it really does."], "caution": "Some of these results are doubtful; see the notes after them.", "values": {"electron_mass_mₑ": 14, "electron_masses_by_direction_mₑ": {"at 5° from the normal to the bc plane": 6.3, "along b": 29, "at 5° from c": "over 50"}, "electron_mass_within_layers_mₑ": 10, "electron_density_of_states_mass_mₑ": 9.1, "effective_density_of_conduction_states_at_300_K_per_cm3": 6.9e+20, "conduction_bottom_at": "zone-boundary point k = (0, 0, 0.5)", "distance_to_the_next_conduction_band_of_its_spin_eV": 0.65, "distance_to_the_conduction_bottom_of_the_other_spin_eV": 1.4, "hole_mass_mₑ": 6.6, "hole_masses_by_direction_mₑ": {"along b": 2.9, "along a": 9.8, "along c": "over 50"}, "hole_mass_within_layers_mₑ": 4.4, "hole_density_of_states_mass_mₑ": 10, "effective_density_of_valence_states_at_300_K_per_cm3": 8e+20, "valence_top_at": "zone-boundary point k = (0.5, 0.5, 0)", "distance_to_the_next_valence_band_of_its_spin_eV": 0.31, "distance_to_the_valence_top_of_the_other_spin_eV": 2.63}, "structure": {"cell": {"a": 6.299, "b": 10.614, "c": 5.844, "beta": 90.09}, "sites": [["Li", "2a", 0, 0, 0], ["Ti", "4g", 0, 0.3413, 0], ["Cl", "4i", 0.3348, 0, 0.7518], ["Cl", "8j", 0.1681, 0.1684, 0.233]], "relaxed_in": "r²SCAN+U+rVV10 (U = 1.4 eV on Ti)", "starting_structure": "a calculated one from the Alexandria database"}, "ground_state": {"method": "r²SCAN+U+rVV10", "program": "dft", "energy_above_hull_meV_per_atom": 0, "magnetic_order": "ferromagnetic", "kind_of_order_is_decided_in_this_method": false}, "notes_on_the_results": {"notes": ["Electrons, whose edge lies at the zone-boundary point k = (0, 0, 0.5): 6.30 mₑ at 5° from the normal to the bc plane, 29.4 along b and 50 at 5° from c, with a harmonic mean of 14.1. Within the layers the mass runs from 6.34 mₑ along a to 29.4 along b, with a harmonic mean of 10.4. Their density-of-states mass, that of one band with both spins which would hold as many carriers as all their valleys do, is 9.15 mₑ. At the edge's own wavevector, the next band of its spin lies 0.91 eV higher. Among the states within 0.1 eV of the edge, that vertical distance falls to about 0.65 eV. The other spin's edge lies about 1.40 eV higher.", "Holes, whose edge lies at the zone-boundary point k = (0.5, 0.5, 0): 2.86 mₑ along b, 9.85 along a and 370 along c, with a harmonic mean of 6.61. Within the layers the mass runs from 2.86 mₑ along b to 9.85 along a, with a harmonic mean of 4.43. Their density-of-states mass, that of one band with both spins which would hold as many carriers as all their valleys do, is 10.1 mₑ. At the edge's own wavevector, the next band of its spin lies 0.60 eV lower. Among the states within 0.1 eV of the edge, that vertical distance falls to about 0.31 eV. The other spin's edge lies about 2.63 eV lower.", "HSE06 puts the valence top at zone-boundary point k = (0, 0, 0.5), so the holes' masses may differ from these.", "The remaining notes are on the crystal's structure and ground state.", "The crystal's relaxation began in space group P-31m with 9 atoms in the primitive cell, and didn't keep that symmetry.", "The magnetic order is undecided, since the lowest states are too close to rank with confidence."], "on_the_method": {"known_error": "We have no test on magnets or on bands as narrow as its electrons' and holes', whose masses depend strongly on the functional and the U, and whose real carriers often hop as small polarons."}}, "run_times": {"this_property": ["r²SCAN+U+rVV10 single point with band energies, 5 runs (9 atoms, 288 k-points, spin-polarised): from 18 s (bands at 306 k-points) to 34 s (bands at 320 k-points) on 16 vCPUs, summing to 1.9 min.", "BoltzTraP2, band interpolation and Boltzmann transport (9 atoms, 4 bands, 620 irreducible k-points): 5 s on 4 vCPUs (Intel Xeon).", "Together these used 32 vCPU-minutes."]}}